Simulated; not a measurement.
{"formula": "Y6P2Te3Se", "space_group": "C2/m", "property": "optical response and colour of a metal", "method": {"name": "r²SCAN+rVV10", "program": "dft", "known_error": "In our tests on 21 metals, its reflectance near 633 nm missed the measured one by 4 percentage points in the median, but by 19 to 28 in copper, TiN and AuAl₂, and in an earlier test by 38 in VN."}, "notes": ["The spectrum is that of independent particles, without local fields or spin–orbit coupling. The free electrons' damping isn't calculated, but taken as 0.1 eV. The transitions between bands are smeared by 0.1 eV, and their lifetimes, which would smooth peaks and dips, are left out.", "A reflectance is a flat surface's at normal incidence, and the colour is that of its mirror reflection in daylight. They and ε are means over polarisations. The film is free-standing and has that mean ε, and the sunlight is AM1.5G. The sphere is far smaller than the wavelength, and a value for a range is a mean over photon energy. The dip is the lowest clear local minimum from 390 to 750 nm, and its place is only rough.", "The lowest plasmon is taken as the first energy at which ε₁ rises through zero with an ε₂ under 2, or under 5 if that zero is sharp. The strongest peak of energy loss can lie far higher. Over 8 eV ε₁ often grazes zero, so the plasmon can be many eV wide, and another zero could have counted. Its energy hasn't been tested against measurement."], "structure": {"cell": {"a": 18.402, "b": 4.127, "c": 8.48, "beta": 105.18}, "sites": [["Y", "4i", 0.1654, 0, 0.6156], ["Y", "4i", 0.1766, 0, 0.0614], ["Y", "4i", 0.4863, 0, 0.258], ["P", "4i", 0.3325, 0, 0.1658], ["Te", "2a", 0, 0, 0], ["Te", "4i", 0.3373, 0, 0.666], ["Se", "2c", 0, 0, 0.5]], "relaxed_in": "r²SCAN+rVV10", "starting_structure": "a calculated one from the Alexandria database"}, "values": {"unscreened_plasma_energy_of_free_electrons_eV": 2.76, "least_unscreened_plasma_energy_over_polarisations_eV": 1.98, "polarisation_of_plasmon_and_onset": "in the direction in which the crystal conducts best", "lowest_plasmon_eV": 16.34, "interband_onset_eV": null, "reflectance_percent": {"450 nm": 23, "550 nm": 25, "633 nm": 22, "650 nm": 24}, "permittivity_at_633_nm": {"ε1": 2.4, "ε2": 5.3}, "dip_in_reflectance": {"wavelength_nm": 630, "reflectance_percent": 22}, "interband_ε2": {"0.5 eV": 61, "0.75 eV": 21, "1 eV": 7.5, "1.25 eV": 4.5, "1.5 eV": 7.9, "2 eV": 5.1, "3 eV": 4.5, "5 eV": 9.3}, "colour_CIELAB": {"L*": 56, "a*": -1, "b*": 1, "C*": 2}, "sunlight_absorbed_by_an_opaque_piece_percent": 57, "daylight_through_a_10_nm_film_percent": 58, "width_of_hyperbolic_range_eV": 0.65, "absorption_of_a_small_sphere_in_water_um2_per_um3": {"400 to 700 nm": 15, "700 to 1350 nm": 16}, "mean_interband_ε2_from_800_to_2500_nm": 16}, "ground_state": {"method": "r²SCAN+rVV10", "program": "dft", "energy_above_hull_meV_per_atom": 8, "magnetic_order": "none"}, "notes_on_the_results": {"notes": ["The free electrons' plasma energy is 2.76 eV (3.4 along b, 2.7 at 33° from c and 2.0 at 17° from a). The plasmon is given for light polarised in the direction in which the crystal conducts best. That polarisation's ε₁ first rises through zero at 1.84 eV, but with an ε₂ of 3.0 that is too damped to count as a plasmon. With such a loss a zero counts only if its width is under a fifth of its energy, and this one's width is 0.48 eV. The lowest zero that is sharp, or has little loss, is the plasmon at 16.34 eV.", "Up to 8 eV, the mean ε₂ of the transitions between bands has local peaks of 8.9 at 1.6 eV and 9.6 at 4.7 eV. For light polarised in the direction in which the crystal conducts best, the ε₂ of the transitions between bands is already over 1 at 0.3 eV, the lowest energy that is looked at, so no onset is given. A clear window, in which it stays under 1 just above the plasmon, is looked for only where the plasmon lies under 5 eV.", "At 633 nm, by axis, ε is 1.5 + 2.7i along b, 1.8 + 3.0i at 43° from a and 3.9 + 10i at 28° from c. Depending on the polarisation, the reflectance runs from 14 to 38%, a contrast of 25 points by the unrounded values.", "Between 0.5 and 5 eV, a small sphere of it in water absorbs with its most prominent peak at 1.64 eV, where its cross-section for each volume is 30 μm² per μm³ and ε is −2.6 + 3.3i for the polarisation that absorbs most. By 5 eV that cross-section has risen further, to 38. The sphere's plasmon needs ε₁ near −3.5 and a small ε₂.", "From 0.86 eV to 1.51 eV the crystal is hyperbolic: ε₁ is negative for one polarisation and positive for another, and in both larger in size than ε₂. The loss matters least at 1.12 eV, where ε is −15 + 5.8i along b and 11 + 4.0i at 34° from c. Its lower end is set by the positive ε₁, and just beyond it ε is 3.9 + 4.2i at 33° from c. Its upper end is set by the positive ε₁, and just beyond it ε is 16 + 17i at 32° from a."]}, "run_times": {"this_property": ["r²SCAN+rVV10 single point with independent-particle optics (12 atoms, 225 k-points, 187 bands, k·p interpolation between the k-points): 61 s on 16 vCPUs (AMD EPYC)."]}}